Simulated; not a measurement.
{"formula": "SrAgSi2", "space_group": "Cmcm", "property": "orbital make-up of the electronic states", "method": {"name": "r²SCAN, with Löwdin's projections of the states", "program": "our DFT code", "known_error": "In our tests on 61 crystals, our DFT code and VASP agreed within 0.05 eV on a centre and 1 point on a share nine times in ten, but another choice of orbitals often changes a share by 10 to 60% of itself, and typically moves a centre by 0.1 eV, or by 0.3 for an early metal's d and 0.7 for a metal's p."}, "notes": ["Our DFT code projects the states on free atoms' orbitals, made orthogonal by Löwdin's method, and our own script averages over energy, so counts and shares are approximate.", "A shell's centre is the mean energy of the middle 80% of its filled states, over all its element's atoms, and its marks are the means around their 10% and 90% points. Its count includes its share of the bonds, so a formally empty shell has one too.", "Energies are from the Fermi level, and states are counted down to −12 eV, or −17 for Si 3p. A shell may have gaps between its marks, so its centre is a mean and needn't be a level. Weight in a distant band can pull a mark far out, and the centre too.", "Densities of states are of both spins, and are converged to about 5%, except beside narrow peaks and in dips. Those at the Fermi level are averaged over about 0.1 eV, so beside a steep edge they take in its tail.", "The rest of the states lies in shells that aren't named, such as most elements' outer s, or in no orbital, as between the atoms. Most metals' empty p shells aren't projected on, so their neighbours' counts and shares take in part of that weight.", "The empty d shell of Sr is projected on for the shares, and not for the counts.", "The d shell of Sr is wide enough to take in part of the neighbours' states, so its weight at the Fermi level can be too high."], "values": {"filled_shells": {"Ag 4d": {"electrons_per_atom": 9.8, "centre_eV": -5.3, "lower_mark_eV": -6.2, "upper_mark_eV": -4.1}, "Si 3p": {"electrons_per_atom": 3.4, "centre_eV": -3.05, "lower_mark_eV": -7.0, "upper_mark_eV": -0.7}}, "states_at_the_fermi_level_per_eV_per_atom": 0.24, "mean_states_per_eV_per_atom_in_ranges_from_the_fermi_level": {"−1.5 to 0 eV": 0.42, "−0.3 to 0 eV": 0.32, "0 to 0.3 eV": 0.24, "0 to 1.5 eV": 0.27}, "shares_at_the_fermi_level_percent": {"Si 3p": 54, "Sr 4d": 26, "Ag 4d": 6, "the rest": 14}, "states_at_the_fermi_level_per_eV_per_atom_of_its_element": {"Sr 4d": 0.25, "Ag 4d": 0.06, "Si 3p": 0.26}}, "structure": {"cell": {"a": 4.481, "b": 17.428, "c": 4.345}, "sites": [["Sr", "4c", 0, 0.103, 0.25], ["Ag", "4c", 0, 0.7487, 0.25], ["Si", "4c", 0, 0.3322, 0.25], ["Si", "4c", 0, 0.4669, 0.25]], "relaxed_in": "r²SCAN", "starting_structure": "a calculated one from the Alexandria database"}, "ground_state": {"method": "r²SCAN", "program": "our DFT code", "energy_above_hull_meV_per_atom": 45, "magnetic_order": "none"}, "notes_on_the_results": {"notes": ["Within 1.5 eV of the Fermi level the density of states, per eV and atom and averaged over about 0.1 eV, is highest (0.58) at −1.30 eV. It stays above half of that from −2.63 to −0.12 eV, which reaches beyond those 1.5 eV. Within 1.5 eV of the Fermi level it is lowest (0.23) at +0.05 eV."]}, "run_times": {"this_property": ["Our DFT code, r²SCAN single point with density of states, 2 runs (8 atoms, 8×8×8 k-mesh, 15×15×15 k-mesh for the density of states): 25 to 26 s each on 16 vCPUs (AMD EPYC).", "Of these, the runs added for the analysis of the shells (methods run: r²SCAN) used 6.9 vCPU-minutes.", "Of these, the runs added for the analysis of the Fermi level (methods run: r²SCAN) used 6.7 vCPU-minutes.", "A calculation may also rest on runs that weren't added for it."]}}